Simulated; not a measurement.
{"material": "amorphous Hf₀.₈P₀.₂O₂.₁ on GaN", "family": "amorphous insulators on GaN and silicon carbide", "design": {"channel": "GaN", "host": "Hf", "guest": "P", "share": 0.2, "nitrogen": 0}, "what": "one periodic stack of amorphous Hf₀.₈P₀.₂O₂.₁ and GaN(0001), with two interfaces", "formula": "Ga120Hf24H18N120O72P6", "method": "Quenched from the melt with the learned potential PET-MAD, and partly relaxed in r²SCAN with the channel's inner planes held. The barriers use this stack's line-up, HSE06 edges for the channel, and dielectric-dependent PBE0 edges for the vibrating glass. The channel is two mirrored halves, whose backs are capped with hydrogen and face each other across a gap.", "check_against_measurements": {"summary": "Barriers for holes were compared with 18 photoemission values from three groups, mostly of simple oxides on GaN. A change of insulator within one group's values was 0.63 eV off, against 1.03 eV for predicting no change, but among the metal oxides alone it was hardly better than predicting no change. Barriers for electrons failed the same check (1.6 eV off, no better than no change), and oxynitrides, the interface's own dipole and the other properties are unchecked.", "properties": {"barrier for holes": {"bar": "missed, with an error in a change of 0.63 eV, where 0.5 was allowed and predicting no change gives 1.03", "least_change_taken_as_resolved": "0.65 eV"}}, "failed": {"barrier for electrons": "an error in a change of 1.63 eV, against a bar of 0.50 and 1.60 for predicting no change"}}, "known_limit": "Against 12 measured cases on GaN and SiC, ten of this method's conduction edges were within about 0.8 eV, as often high as low. MgO's was about 3 eV too low, and that of an oxide of Al and Ti 1.5 eV too high. So a change in the barrier for electrons between insulators was no better than predicting none.", "caveats": ["By our own rule, a cell is partly crystallised if its cations' strongest Bragg peak is over half a perfect crystal's. Glassy ones have 0.15 to 0.4 of it, and some lie between.", "The hybrid's gaps of these glasses can miss those of real films by about 2 eV either way. Silica's is 9.9 eV against a measured 8.9 (Afanas'ev and Stesmans, 2000), and MgO's barriers on GaN are 2.3 eV for holes and 0.1 for electrons, against a measured 1.2 and 2.8 (Supardan and colleagues, 2019)."], "against_photoemission": "This very pair wasn't compared. In the check's HfO₂ on GaN, the barrier for holes is 0.31 eV above the median of 2 series of measurements (whose values span 1.3 eV). This design may miss by another amount.", "quench_ps": 13.8, "partly_crystallised": false, "strongest_bragg_peak_of_the_cations": 0.363, "barriers_ev": {"electrons": 1.931, "holes": 1.872}, "r2scan_gap_at_one_k_point_ev": 2.431, "largest_force_left_ev_angstrom": 0.062, "structure_from_learned_potential": {"lattice_angstrom": [[9.567, 5.524, 0.0], [-9.567, 5.524, 0.0], [0.0, 0.0, 44.536]], "sites_fractional": [["Ga", 0.9994, 0.5023, 0.6277], ["Ga", 0.1648, 0.8319, 0.6309], ["Ga", 0.9975, 0.9978, 0.6314], ["Ga", 0.1641, 0.3325, 0.6289], ["Ga", 0.3296, 0.667, 0.6291], ["Ga", 0.33, 0.1626, 0.6307], ["Ga", 0.498, 0.499, 0.6307], ["Ga", 0.6655, 0.8314, 0.6301], ["Ga", 0.4959, 0.9956, 0.6284], ["Ga", 0.6658, 0.3226, 0.633], ["Ga", 0.828, 0.6607, 0.6317], ["Ga", 0.8364, 0.1656, 0.6275], ["N", 0.1652, 0.6683, 0.6145], ["N", 0.3314, 0.999, 0.615], ["N", 0.1637, 0.1645, 0.6159], ["N", 0.3318, 0.4983, 0.6153], ["N", 0.5, 0.8317, 0.6156], ["N", 0.5016, 0.331, 0.6183], ["N", 0.6634, 0.6647, 0.6157], ["N", 0.832, 0.996, 0.6153], ["N", 0.6661, 0.1619, 0.6154], ["N", 0.8254, 0.4931, 0.6164], ["N", 0.9948, 0.8298, 0.617], ["N", 0.0005, 0.3342, 0.614], ["Ga", 0.1668, 0.6675, 0.5713], ["Ga", 0.3326, 0.9998, 0.5717], ["Ga", 0.1661, 0.1661, 0.572], ["Ga", 0.3334, 0.4998, 0.5718], ["Ga", 0.5005, 0.8331, 0.5717], ["Ga", 0.5007, 0.333, 0.573], ["Ga", 0.6664, 0.6665, 0.5721], ["Ga", 0.8334, 0.9989, 0.5716], ["Ga", 0.6665, 0.1667, 0.5716], ["Ga", 0.8313, 0.4989, 0.5723], ["Ga", 0.9991, 0.8328, 0.5727], ["Ga", 0.0006, 0.3337, 0.5709], ["N", 0.0, 0.5, 0.5573], ["N", 0.1667, 0.8333, 0.5573], ["N", 0.0, 0.0, 0.5573], ["N", 0.1667, 0.3333, 0.5573], ["N", 0.3333, 0.6667, 0.5573], ["N", 0.3333, 0.1667, 0.5573], ["N", 0.5, 0.5, 0.5573], ["N", 0.6667, 0.8333, 0.5573], ["N", 0.5, 0.0, 0.5573], ["N", 0.6667, 0.3333, 0.5573], ["N", 0.8333, 0.6667, 0.5573], ["N", 0.8333, 0.1667, 0.5573], ["Ga", 0.0, 0.5, 0.5134], ["Ga", 0.1667, 0.8333, 0.5134], ["Ga", 0.0, 0.0, 0.5134], ["Ga", 0.1667, 0.3333, 0.5134], ["Ga", 0.3333, 0.6667, 0.5134], ["Ga", 0.3333, 0.1667, 0.5134], ["Ga", 0.5, 0.5, 0.5134], ["Ga", 0.6667, 0.8333, 0.5134], ["Ga", 0.5, 0.0, 0.5134], ["Ga", 0.6667, 0.3333, 0.5134], ["Ga", 0.8333, 0.6667, 0.5134], ["Ga", 0.8333, 0.1667, 0.5134], ["N", 0.1667, 0.6667, 0.499], ["N", 0.3333, 1.0, 0.499], ["N", 0.1667, 0.1667, 0.499], ["N", 0.3333, 0.5, 0.499], ["N", 0.5, 0.8333, 0.499], ["N", 0.5, 0.3333, 0.499], ["N", 0.6667, 0.6667, 0.499], ["N", 0.8333, 1.0, 0.499], ["N", 0.6667, 0.1667, 0.499], ["N", 0.8333, 0.5, 0.499], ["N", 0.0, 0.8333, 0.499], ["N", 1.0, 0.3333, 0.499], ["Ga", 0.1667, 0.6667, 0.4551], ["Ga", 0.3333, 1.0, 0.4551], ["Ga", 0.1667, 0.1667, 0.4551], ["Ga", 0.3333, 0.5, 0.4551], ["Ga", 0.5, 0.8333, 0.4551], ["Ga", 0.5, 0.3333, 0.4551], ["Ga", 0.6667, 0.6667, 0.4551], ["Ga", 0.8333, 1.0, 0.4551], ["Ga", 0.6667, 0.1667, 0.4551], ["Ga", 0.8333, 0.5, 0.4551], ["Ga", 0.0, 0.8333, 0.4551], ["Ga", 1.0, 0.3333, 0.4551], ["N", 0.0, 0.5, 0.4407], ["N", 0.1667, 0.8333, 0.4407], ["N", 0.0, 0.0, 0.4407], ["N", 0.1667, 0.3333, 0.4407], ["N", 0.3333, 0.6667, 0.4407], ["N", 0.3333, 0.1667, 0.4407], ["N", 0.5, 0.5, 0.4407], ["N", 0.6667, 0.8333, 0.4407], ["N", 0.5, 0.0, 0.4407], ["N", 0.6667, 0.3333, 0.4407], ["N", 0.8333, 0.6667, 0.4407], ["N", 0.8333, 0.1667, 0.4407], ["Ga", 0.0, 0.5, 0.3967], ["Ga", 0.1667, 0.8333, 0.3967], ["Ga", 0.0, 0.0, 0.3967], ["Ga", 0.1667, 0.3333, 0.3967], ["Ga", 0.3333, 0.6667, 0.3967], ["Ga", 0.3333, 0.1667, 0.3967], ["Ga", 0.5, 0.5, 0.3967], ["Ga", 0.6667, 0.8333, 0.3967], ["Ga", 0.5, 0.0, 0.3967], ["Ga", 0.6667, 0.3333, 0.3967], ["Ga", 0.8333, 0.6667, 0.3967], ["Ga", 0.8333, 0.1667, 0.3967], ["N", 0.1667, 0.6667, 0.3824], ["N", 0.3333, 1.0, 0.3824], ["N", 0.1667, 0.1667, 0.3824], ["N", 0.3333, 0.5, 0.3824], ["N", 0.5, 0.8333, 0.3824], ["N", 0.5, 0.3333, 0.3824], ["N", 0.6667, 0.6667, 0.3824], ["N", 0.8333, 1.0, 0.3824], ["N", 0.6667, 0.1667, 0.3824], ["N", 0.8333, 0.5, 0.3824], ["N", 0.0, 0.8333, 0.3824], ["N", 1.0, 0.3333, 0.3824], ["H", 0.3333, 1.0, 0.3595], ["H", 0.1667, 0.1667, 0.3595], ["H", 0.3333, 0.5, 0.3595], ["H", 0.5, 0.8333, 0.3595], ["H", 0.6667, 0.6667, 0.3595], ["H", 0.6667, 0.1667, 0.3595], ["H", 0.8333, 0.5, 0.3595], ["H", 0.0, 0.8333, 0.3595], ["H", 1.0, 0.3333, 0.3595], ["Ga", 0.9999, 0.4982, 0.9993], ["Ga", 0.1682, 0.8351, 0.9988], ["Ga", 0.0022, 0.0021, 0.9991], ["Ga", 0.1736, 0.3314, 0.9984], ["Ga", 0.3376, 0.6699, 0.9995], ["Ga", 0.34, 0.1691, 0.9994], ["Ga", 0.5052, 0.5055, 0.0009], ["Ga", 0.6715, 0.838, 0.0003], ["Ga", 0.503, 0.0024, 0.002], ["Ga", 0.6709, 0.341, 0.0034], ["Ga", 0.8366, 0.6686, 0.9998], ["Ga", 0.8339, 0.1696, 0.0011], ["N", 0.1671, 0.6654, 0.0129], ["N", 0.3345, 0.0016, 0.0146], ["N", 0.172, 0.1663, 0.0141], ["N", 0.3344, 0.5019, 0.0138], ["N", 0.5026, 0.8354, 0.015], ["N", 0.501, 0.3375, 0.0154], ["N", 0.6713, 0.6706, 0.0149], ["N", 0.8365, 0.0048, 0.0144], ["N", 0.6688, 0.1704, 0.0155], ["N", 0.8405, 0.5044, 0.0156], ["N", 0.0028, 0.8359, 0.0136], ["N", 0.0063, 0.334, 0.0132], ["Ga", 0.1667, 0.6665, 0.0575], ["Ga", 0.3329, 0.0003, 0.0582], ["Ga", 0.1675, 0.1665, 0.0578], ["Ga", 0.3331, 0.5001, 0.0578], ["Ga", 0.5004, 0.8332, 0.0584], ["Ga", 0.4992, 0.3335, 0.0587], ["Ga", 0.6675, 0.6672, 0.0583], ["Ga", 0.8339, 0.0004, 0.0582], ["Ga", 0.667, 0.1668, 0.0589], ["Ga", 0.8351, 0.5013, 0.0588], ["Ga", 0.0007, 0.8339, 0.0576], ["Ga", 0.0015, 0.3338, 0.0577], ["N", 0.0, 0.5, 0.0727], ["N", 0.1667, 0.8333, 0.0727], ["N", 0.0, 0.0, 0.0727], ["N", 0.1667, 0.3333, 0.0727], ["N", 0.3333, 0.6667, 0.0727], ["N", 0.3333, 0.1667, 0.0727], ["N", 0.5, 0.5, 0.0727], ["N", 0.6667, 0.8333, 0.0727], ["N", 0.5, 0.0, 0.0727], ["N", 0.6667, 0.3333, 0.0727], ["N", 0.8333, 0.6667, 0.0727], ["N", 0.8333, 0.1667, 0.0727], ["Ga", 0.0, 0.5, 0.1166], ["Ga", 0.1667, 0.8333, 0.1166], ["Ga", 0.0, 0.0, 0.1166], ["Ga", 0.1667, 0.3333, 0.1166], ["Ga", 0.3333, 0.6667, 0.1166], ["Ga", 0.3333, 0.1667, 0.1166], ["Ga", 0.5, 0.5, 0.1166], ["Ga", 0.6667, 0.8333, 0.1166], ["Ga", 0.5, 0.0, 0.1166], ["Ga", 0.6667, 0.3333, 0.1166], ["Ga", 0.8333, 0.6667, 0.1166], ["Ga", 0.8333, 0.1667, 0.1166], ["N", 0.1667, 0.6667, 0.131], ["N", 0.3333, 1.0, 0.131], ["N", 0.1667, 0.1667, 0.131], ["N", 0.3333, 0.5, 0.131], ["N", 0.5, 0.8333, 0.131], ["N", 0.5, 0.3333, 0.131], ["N", 0.6667, 0.6667, 0.131], ["N", 0.8333, 1.0, 0.131], ["N", 0.6667, 0.1667, 0.131], ["N", 0.8333, 0.5, 0.131], ["N", 0.0, 0.8333, 0.131], ["N", 1.0, 0.3333, 0.131], ["Ga", 0.1667, 0.6667, 0.1749], ["Ga", 0.3333, 1.0, 0.1749], ["Ga", 0.1667, 0.1667, 0.1749], ["Ga", 0.3333, 0.5, 0.1749], ["Ga", 0.5, 0.8333, 0.1749], ["Ga", 0.5, 0.3333, 0.1749], ["Ga", 0.6667, 0.6667, 0.1749], ["Ga", 0.8333, 1.0, 0.1749], ["Ga", 0.6667, 0.1667, 0.1749], ["Ga", 0.8333, 0.5, 0.1749], ["Ga", 0.0, 0.8333, 0.1749], ["Ga", 1.0, 0.3333, 0.1749], ["N", 0.0, 0.5, 0.1893], ["N", 0.1667, 0.8333, 0.1893], ["N", 0.0, 0.0, 0.1893], ["N", 0.1667, 0.3333, 0.1893], ["N", 0.3333, 0.6667, 0.1893], ["N", 0.3333, 0.1667, 0.1893], ["N", 0.5, 0.5, 0.1893], ["N", 0.6667, 0.8333, 0.1893], ["N", 0.5, 0.0, 0.1893], ["N", 0.6667, 0.3333, 0.1893], ["N", 0.8333, 0.6667, 0.1893], ["N", 0.8333, 0.1667, 0.1893], ["Ga", 0.0, 0.5, 0.2333], ["Ga", 0.1667, 0.8333, 0.2333], ["Ga", 0.0, 0.0, 0.2333], ["Ga", 0.1667, 0.3333, 0.2333], ["Ga", 0.3333, 0.6667, 0.2333], ["Ga", 0.3333, 0.1667, 0.2333], ["Ga", 0.5, 0.5, 0.2333], ["Ga", 0.6667, 0.8333, 0.2333], ["Ga", 0.5, 0.0, 0.2333], ["Ga", 0.6667, 0.3333, 0.2333], ["Ga", 0.8333, 0.6667, 0.2333], ["Ga", 0.8333, 0.1667, 0.2333], ["N", 0.1667, 0.6667, 0.2476], ["N", 0.3333, 1.0, 0.2476], ["N", 0.1667, 0.1667, 0.2476], ["N", 0.3333, 0.5, 0.2476], ["N", 0.5, 0.8333, 0.2476], ["N", 0.5, 0.3333, 0.2476], ["N", 0.6667, 0.6667, 0.2476], ["N", 0.8333, 1.0, 0.2476], ["N", 0.6667, 0.1667, 0.2476], ["N", 0.8333, 0.5, 0.2476], ["N", 0.0, 0.8333, 0.2476], ["N", 1.0, 0.3333, 0.2476], ["H", 0.3333, 1.0, 0.2705], ["H", 0.1667, 0.1667, 0.2705], ["H", 0.3333, 0.5, 0.2705], ["H", 0.5, 0.8333, 0.2705], ["H", 0.6667, 0.6667, 0.2705], ["H", 0.6667, 0.1667, 0.2705], ["H", 0.8333, 0.5, 0.2705], ["H", 0.0, 0.8333, 0.2705], ["H", 1.0, 0.3333, 0.2705], ["Hf", 0.2801, 0.945, 0.7053], ["O", 0.9648, 0.9741, 0.8926], ["O", 0.663, 0.2568, 0.6747], ["O", 0.3284, 0.6694, 0.6697], ["O", 0.8205, 0.1945, 0.9592], ["O", 0.7696, 0.8019, 0.7921], ["O", 0.6882, 0.8405, 0.6728], ["P", 0.4363, 0.1825, 0.7914], ["O", 0.3844, 0.1936, 0.9576], ["O", 0.991, 0.4926, 0.6681], ["O", 0.9667, 0.787, 0.848], ["O", 0.8334, 0.6475, 0.9596], ["P", 0.882, 0.4303, 0.7573], ["O", 0.4506, 0.2842, 0.7666], ["Hf", 0.0709, 0.6878, 0.8645], ["O", 0.0745, 0.0521, 0.8386], ["Hf", 0.9793, 0.3507, 0.6929], ["O", 0.1454, 0.4694, 0.7214], ["O", 0.9951, 0.3029, 0.9192], ["O", 0.1047, 0.7044, 0.8181], ["Hf", 0.346, 0.8474, 0.9355], ["O", 0.5008, 0.0136, 0.9603], ["O", 0.5893, 0.0585, 0.8447], ["Hf", 0.7509, 0.5191, 0.9276], ["O", 0.4051, 0.7345, 0.8466], ["O", 0.4447, 0.026, 0.9054], ["Hf", 0.5464, 0.1933, 0.9359], ["O", 0.229, 0.7375, 0.8956], ["O", 0.4987, 0.5179, 0.9592], ["Hf", 0.3684, 0.3475, 0.9306], ["O", 0.6811, 0.0694, 0.7076], ["Hf", 0.5363, 0.6922, 0.9338], ["O", 0.6707, 0.5687, 0.7376], ["P", 0.961, 0.0354, 0.8605], ["O", 0.4875, 0.5203, 0.6723], ["O", 0.0333, 0.2591, 0.797], ["Hf", 0.172, 0.1628, 0.698], ["O", 0.1717, 0.0224, 0.7234], ["Hf", 0.0322, 0.3375, 0.8369], ["O", 0.1946, 0.8352, 0.9584], ["P", 0.694, 0.6596, 0.8086], ["O", 0.2529, 0.9047, 0.8521], ["O", 0.9939, 0.0225, 0.6735], ["O", 0.7675, 0.586, 0.7965], ["Hf", 0.2936, 0.5948, 0.8797], ["O", 0.7829, 0.3304, 0.9179], ["O", 0.5474, 0.3567, 0.9131], ["O", 0.1728, 0.8448, 0.6708], ["O", 0.8134, 0.8408, 0.7249], ["O", 0.5196, 0.2727, 0.8196], ["Hf", 0.3197, 0.5269, 0.6948], ["O", 0.1941, 0.3068, 0.9574], ["O", 0.2989, 0.4479, 0.7777], ["Hf", 0.463, 0.4627, 0.7527], ["O", 0.164, 0.3425, 0.6718], ["O", 0.2201, 0.2046, 0.9057], ["O", 0.3079, 0.1539, 0.6715], ["O", 0.6665, 0.8356, 0.9597], ["Hf", 0.0502, 0.1517, 0.9272], ["Hf", 0.8132, 0.7583, 0.8762], ["Hf", 0.6631, 0.6645, 0.6971], ["O", 0.4735, 0.7908, 0.9024], ["O", 0.0859, 0.5132, 0.8661], ["O", 0.7867, 0.6364, 0.6717], ["O", 0.5135, 0.1027, 0.7845], ["O", 0.6714, 0.3571, 0.9628], ["O", 0.982, 0.1816, 0.8664], ["Hf", 0.1263, 0.913, 0.8191], ["O", 0.3084, 0.6985, 0.7844], ["Hf", 0.8504, 0.7319, 0.7582], ["Hf", 0.1156, 0.3326, 0.7567], ["O", 0.8543, 0.3306, 0.8349], ["O", 0.8702, 0.173, 0.6684], ["Hf", 0.1353, 0.6956, 0.7716], ["O", 0.6715, 0.6545, 0.8425], ["O", 0.2864, 0.3353, 0.7267], ["O", 0.0452, 0.8308, 0.7773], ["O", 0.5404, 0.5861, 0.7953], ["Hf", 0.4324, 0.9205, 0.8673], ["Hf", 0.6692, 0.2198, 0.8171], ["O", 0.9972, 0.1769, 0.7234], ["O", 0.2559, 0.4646, 0.8409], ["Hf", 0.828, 0.0081, 0.6984], ["O", 0.4744, 0.6171, 0.7248], ["O", 0.4824, 0.1133, 0.7156], ["O", 0.6798, 0.6569, 0.9097], ["O", 0.2829, 0.0847, 0.7986], ["O", 0.0285, 0.4665, 0.7714], ["O", 0.7642, 0.346, 0.7783], ["O", 0.8134, 0.9259, 0.8512], ["O", 0.485, 0.9967, 0.6704], ["P", 0.8942, 0.3252, 0.9386], ["P", 0.5854, 0.117, 0.6925], ["O", 0.921, 0.585, 0.7509], ["O", 0.8612, 0.3516, 0.7282], ["O", 0.8936, 0.6279, 0.8926], ["O", 0.23, 0.8008, 0.7359], ["O", 0.3667, 0.6971, 0.9577], ["Hf", 0.3724, 0.6065, 0.81], ["O", 0.9716, 0.463, 0.9566], ["O", 0.3697, 0.5107, 0.9072], ["O", 0.9984, 0.0195, 0.9589]]}, "structure_after_r2scan": {"lattice_angstrom": [[9.567, 5.524, 0.0], [-9.567, 5.524, 0.0], [0.0, 0.0, 44.536]], "sites_fractional": [["Ga", 0.0002, 0.5034, 0.6275], ["Ga", 0.1653, 0.8329, 0.6313], ["Ga", 0.9985, 0.9992, 0.6313], ["Ga", 0.1651, 0.3339, 0.6288], ["Ga", 0.3306, 0.6683, 0.629], ["Ga", 0.331, 0.1638, 0.6306], ["Ga", 0.4987, 0.5004, 0.6306], ["Ga", 0.6666, 0.8326, 0.63], ["Ga", 0.4965, 0.9969, 0.6285], ["Ga", 0.6664, 0.3238, 0.6327], ["Ga", 0.8288, 0.6617, 0.6317], ["Ga", 0.8369, 0.1666, 0.6274], ["N", 0.1661, 0.6698, 0.6145], ["N", 0.3322, 0.9999, 0.6152], ["N", 0.1647, 0.1658, 0.6159], ["N", 0.3326, 0.4996, 0.6153], ["N", 0.5011, 0.8332, 0.6156], ["N", 0.5023, 0.3322, 0.6181], ["N", 0.6643, 0.6658, 0.6157], ["N", 0.8331, 0.9973, 0.6152], ["N", 0.6665, 0.1627, 0.6154], ["N", 0.8263, 0.4942, 0.6164], ["N", 0.9958, 0.8309, 0.6171], ["N", 0.0012, 0.3352, 0.614], ["Ga", 0.1669, 0.6678, 0.5714], ["Ga", 0.3326, 0.9998, 0.5718], ["Ga", 0.1661, 0.1663, 0.572], ["Ga", 0.3334, 0.5, 0.5717], ["Ga", 0.5006, 0.8334, 0.5717], ["Ga", 0.5008, 0.3333, 0.5729], ["Ga", 0.6666, 0.6667, 0.5721], ["Ga", 0.8335, 0.999, 0.5716], ["Ga", 0.6665, 0.1667, 0.5716], ["Ga", 0.8314, 0.4991, 0.5722], ["Ga", 0.9993, 0.8329, 0.5728], ["Ga", 0.0008, 0.3339, 0.5709], ["N", 0.0, 0.5, 0.5573], ["N", 0.1667, 0.8333, 0.5573], ["N", 0.0, 0.0, 0.5573], ["N", 0.1667, 0.3333, 0.5573], ["N", 0.3333, 0.6667, 0.5573], ["N", 0.3333, 0.1667, 0.5573], ["N", 0.5, 0.5, 0.5573], ["N", 0.6667, 0.8333, 0.5573], ["N", 0.5, 0.0, 0.5573], ["N", 0.6667, 0.3333, 0.5573], ["N", 0.8333, 0.6667, 0.5573], ["N", 0.8333, 0.1667, 0.5573], ["Ga", 0.0, 0.5, 0.5134], ["Ga", 0.1667, 0.8333, 0.5134], ["Ga", 0.0, 0.0, 0.5134], ["Ga", 0.1667, 0.3333, 0.5134], ["Ga", 0.3333, 0.6667, 0.5134], ["Ga", 0.3333, 0.1667, 0.5134], ["Ga", 0.5, 0.5, 0.5134], ["Ga", 0.6667, 0.8333, 0.5134], ["Ga", 0.5, 0.0, 0.5134], ["Ga", 0.6667, 0.3333, 0.5134], ["Ga", 0.8333, 0.6667, 0.5134], ["Ga", 0.8333, 0.1667, 0.5134], ["N", 0.1667, 0.6667, 0.499], ["N", 0.3333, 1.0, 0.499], ["N", 0.1667, 0.1667, 0.499], ["N", 0.3333, 0.5, 0.499], ["N", 0.5, 0.8333, 0.499], ["N", 0.5, 0.3333, 0.499], ["N", 0.6667, 0.6667, 0.499], ["N", 0.8333, 1.0, 0.499], ["N", 0.6667, 0.1667, 0.499], ["N", 0.8333, 0.5, 0.499], ["N", 0.0, 0.8333, 0.499], ["N", 1.0, 0.3333, 0.499], ["Ga", 0.1667, 0.6667, 0.4551], ["Ga", 0.3333, 1.0, 0.4551], ["Ga", 0.1667, 0.1667, 0.4551], ["Ga", 0.3333, 0.5, 0.4551], ["Ga", 0.5, 0.8333, 0.4551], ["Ga", 0.5, 0.3333, 0.4551], ["Ga", 0.6667, 0.6667, 0.4551], ["Ga", 0.8333, 1.0, 0.4551], ["Ga", 0.6667, 0.1667, 0.4551], ["Ga", 0.8333, 0.5, 0.4551], ["Ga", 0.0, 0.8333, 0.4551], ["Ga", 1.0, 0.3333, 0.4551], ["N", 0.0, 0.5, 0.4407], ["N", 0.1667, 0.8333, 0.4407], ["N", 0.0, 0.0, 0.4407], ["N", 0.1667, 0.3333, 0.4407], ["N", 0.3333, 0.6667, 0.4407], ["N", 0.3333, 0.1667, 0.4407], ["N", 0.5, 0.5, 0.4407], ["N", 0.6667, 0.8333, 0.4407], ["N", 0.5, 0.0, 0.4407], ["N", 0.6667, 0.3333, 0.4407], ["N", 0.8333, 0.6667, 0.4407], ["N", 0.8333, 0.1667, 0.4407], ["Ga", 0.0, 0.5, 0.3967], ["Ga", 0.1667, 0.8333, 0.3967], ["Ga", 0.0, 0.0, 0.3967], ["Ga", 0.1667, 0.3333, 0.3967], ["Ga", 0.3333, 0.6667, 0.3967], ["Ga", 0.3333, 0.1667, 0.3967], ["Ga", 0.5, 0.5, 0.3967], ["Ga", 0.6667, 0.8333, 0.3967], ["Ga", 0.5, 0.0, 0.3967], ["Ga", 0.6667, 0.3333, 0.3967], ["Ga", 0.8333, 0.6667, 0.3967], ["Ga", 0.8333, 0.1667, 0.3967], ["N", 0.1667, 0.6667, 0.3824], ["N", 0.3333, 1.0, 0.3824], ["N", 0.1667, 0.1667, 0.3824], ["N", 0.3333, 0.5, 0.3824], ["N", 0.5, 0.8333, 0.3824], ["N", 0.5, 0.3333, 0.3824], ["N", 0.6667, 0.6667, 0.3824], ["N", 0.8333, 1.0, 0.3824], ["N", 0.6667, 0.1667, 0.3824], ["N", 0.8333, 0.5, 0.3824], ["N", 0.0, 0.8333, 0.3824], ["N", 1.0, 0.3333, 0.3824], ["H", 0.3333, 1.0, 0.3595], ["H", 0.1667, 0.1667, 0.3595], ["H", 0.3333, 0.5, 0.3595], ["H", 0.5, 0.8333, 0.3595], ["H", 0.6667, 0.6667, 0.3595], ["H", 0.6667, 0.1667, 0.3595], ["H", 0.8333, 0.5, 0.3595], ["H", 0.0, 0.8333, 0.3595], ["H", 1.0, 0.3333, 0.3595], ["Ga", 0.9978, 0.4969, 0.9993], ["Ga", 0.1667, 0.8344, 0.999], ["Ga", 0.0008, 0.0009, 0.9992], ["Ga", 0.1713, 0.3305, 0.9988], ["Ga", 0.3357, 0.6691, 0.9997], ["Ga", 0.3379, 0.1681, 0.9994], ["Ga", 0.5029, 0.5041, 0.0007], ["Ga", 0.6695, 0.8366, 0.0], ["Ga", 0.5015, 0.0016, 0.0018], ["Ga", 0.6689, 0.3401, 0.0031], ["Ga", 0.8347, 0.6675, 0.9997], ["Ga", 0.8335, 0.1685, 0.0007], ["N", 0.1652, 0.6643, 0.0129], ["N", 0.3335, 0.001, 0.0145], ["N", 0.1705, 0.1656, 0.0141], ["N", 0.3329, 0.5012, 0.0137], ["N", 0.5012, 0.8349, 0.0149], ["N", 0.4993, 0.3366, 0.0153], ["N", 0.6694, 0.6694, 0.0146], ["N", 0.8348, 0.0036, 0.0143], ["N", 0.6685, 0.1699, 0.0149], ["N", 0.8386, 0.5033, 0.0154], ["N", 0.0012, 0.8346, 0.0136], ["N", 0.0046, 0.3335, 0.0133], ["Ga", 0.1664, 0.6663, 0.0575], ["Ga", 0.3329, 0.0003, 0.0582], ["Ga", 0.1674, 0.1664, 0.0578], ["Ga", 0.3329, 0.5, 0.0578], ["Ga", 0.5003, 0.8333, 0.0584], ["Ga", 0.499, 0.3336, 0.0587], ["Ga", 0.6672, 0.667, 0.0582], ["Ga", 0.8336, 0.0003, 0.0581], ["Ga", 0.6669, 0.1668, 0.0587], ["Ga", 0.8347, 0.5012, 0.0587], ["Ga", 0.0003, 0.8336, 0.0576], ["Ga", 0.0012, 0.3337, 0.0578], ["N", 0.0, 0.5, 0.0727], ["N", 0.1667, 0.8333, 0.0727], ["N", 0.0, 0.0, 0.0727], ["N", 0.1667, 0.3333, 0.0727], ["N", 0.3333, 0.6667, 0.0727], ["N", 0.3333, 0.1667, 0.0727], ["N", 0.5, 0.5, 0.0727], ["N", 0.6667, 0.8333, 0.0727], ["N", 0.5, 0.0, 0.0727], ["N", 0.6667, 0.3333, 0.0727], ["N", 0.8333, 0.6667, 0.0727], ["N", 0.8333, 0.1667, 0.0727], ["Ga", 0.0, 0.5, 0.1166], ["Ga", 0.1667, 0.8333, 0.1166], ["Ga", 0.0, 0.0, 0.1166], ["Ga", 0.1667, 0.3333, 0.1166], ["Ga", 0.3333, 0.6667, 0.1166], ["Ga", 0.3333, 0.1667, 0.1166], ["Ga", 0.5, 0.5, 0.1166], ["Ga", 0.6667, 0.8333, 0.1166], ["Ga", 0.5, 0.0, 0.1166], ["Ga", 0.6667, 0.3333, 0.1166], ["Ga", 0.8333, 0.6667, 0.1166], ["Ga", 0.8333, 0.1667, 0.1166], ["N", 0.1667, 0.6667, 0.131], ["N", 0.3333, 1.0, 0.131], ["N", 0.1667, 0.1667, 0.131], ["N", 0.3333, 0.5, 0.131], ["N", 0.5, 0.8333, 0.131], ["N", 0.5, 0.3333, 0.131], ["N", 0.6667, 0.6667, 0.131], ["N", 0.8333, 1.0, 0.131], ["N", 0.6667, 0.1667, 0.131], ["N", 0.8333, 0.5, 0.131], ["N", 0.0, 0.8333, 0.131], ["N", 1.0, 0.3333, 0.131], ["Ga", 0.1667, 0.6667, 0.1749], ["Ga", 0.3333, 1.0, 0.1749], ["Ga", 0.1667, 0.1667, 0.1749], ["Ga", 0.3333, 0.5, 0.1749], ["Ga", 0.5, 0.8333, 0.1749], ["Ga", 0.5, 0.3333, 0.1749], ["Ga", 0.6667, 0.6667, 0.1749], ["Ga", 0.8333, 1.0, 0.1749], ["Ga", 0.6667, 0.1667, 0.1749], ["Ga", 0.8333, 0.5, 0.1749], ["Ga", 0.0, 0.8333, 0.1749], ["Ga", 1.0, 0.3333, 0.1749], ["N", 0.0, 0.5, 0.1893], ["N", 0.1667, 0.8333, 0.1893], ["N", 0.0, 0.0, 0.1893], ["N", 0.1667, 0.3333, 0.1893], ["N", 0.3333, 0.6667, 0.1893], ["N", 0.3333, 0.1667, 0.1893], ["N", 0.5, 0.5, 0.1893], ["N", 0.6667, 0.8333, 0.1893], ["N", 0.5, 0.0, 0.1893], ["N", 0.6667, 0.3333, 0.1893], ["N", 0.8333, 0.6667, 0.1893], ["N", 0.8333, 0.1667, 0.1893], ["Ga", 0.0, 0.5, 0.2333], ["Ga", 0.1667, 0.8333, 0.2333], ["Ga", 0.0, 0.0, 0.2333], ["Ga", 0.1667, 0.3333, 0.2333], ["Ga", 0.3333, 0.6667, 0.2333], ["Ga", 0.3333, 0.1667, 0.2333], ["Ga", 0.5, 0.5, 0.2333], ["Ga", 0.6667, 0.8333, 0.2333], ["Ga", 0.5, 0.0, 0.2333], ["Ga", 0.6667, 0.3333, 0.2333], ["Ga", 0.8333, 0.6667, 0.2333], ["Ga", 0.8333, 0.1667, 0.2333], ["N", 0.1667, 0.6667, 0.2476], ["N", 0.3333, 1.0, 0.2476], ["N", 0.1667, 0.1667, 0.2476], ["N", 0.3333, 0.5, 0.2476], ["N", 0.5, 0.8333, 0.2476], ["N", 0.5, 0.3333, 0.2476], ["N", 0.6667, 0.6667, 0.2476], ["N", 0.8333, 1.0, 0.2476], ["N", 0.6667, 0.1667, 0.2476], ["N", 0.8333, 0.5, 0.2476], ["N", 0.0, 0.8333, 0.2476], ["N", 1.0, 0.3333, 0.2476], ["H", 0.3333, 1.0, 0.2705], ["H", 0.1667, 0.1667, 0.2705], ["H", 0.3333, 0.5, 0.2705], ["H", 0.5, 0.8333, 0.2705], ["H", 0.6667, 0.6667, 0.2705], ["H", 0.6667, 0.1667, 0.2705], ["H", 0.8333, 0.5, 0.2705], ["H", 0.0, 0.8333, 0.2705], ["H", 1.0, 0.3333, 0.2705], ["Hf", 0.2834, 0.9484, 0.7053], ["O", 0.9506, 0.9744, 0.8929], ["O", 0.6651, 0.2583, 0.6745], ["O", 0.33, 0.6723, 0.6696], ["O", 0.8334, 0.1906, 0.9581], ["O", 0.7707, 0.8043, 0.7925], ["O", 0.6905, 0.8435, 0.6725], ["P", 0.4315, 0.1863, 0.7922], ["O", 0.3781, 0.1914, 0.9575], ["O", 0.995, 0.4955, 0.6679], ["O", 0.9626, 0.7891, 0.8489], ["O", 0.8272, 0.6442, 0.9594], ["P", 0.8813, 0.4319, 0.7569], ["O", 0.4455, 0.2873, 0.7674], ["Hf", 0.0652, 0.6874, 0.8645], ["O", 0.0619, 0.0504, 0.8389], ["Hf", 0.981, 0.353, 0.6925], ["O", 0.1464, 0.4718, 0.7213], ["O", 0.9971, 0.3106, 0.9174], ["O", 0.0988, 0.7074, 0.8179], ["Hf", 0.3412, 0.8454, 0.9354], ["O", 0.4978, 0.0126, 0.9601], ["O", 0.5829, 0.0591, 0.8442], ["Hf", 0.7436, 0.5159, 0.9276], ["O", 0.4008, 0.7335, 0.8467], ["O", 0.4382, 0.0225, 0.9051], ["Hf", 0.5391, 0.1898, 0.9352], ["O", 0.2227, 0.7359, 0.8956], ["O", 0.4928, 0.514, 0.959], ["Hf", 0.3594, 0.3434, 0.9302], ["O", 0.6839, 0.0723, 0.7073], ["Hf", 0.5292, 0.6884, 0.9337], ["O", 0.671, 0.572, 0.7374], ["P", 0.9467, 0.0329, 0.8604], ["O", 0.4888, 0.5235, 0.6721], ["O", 0.0289, 0.261, 0.7965], ["Hf", 0.1747, 0.166, 0.6979], ["O", 0.1754, 0.0266, 0.7234], ["Hf", 0.0263, 0.3375, 0.8364], ["O", 0.1916, 0.8343, 0.9585], ["P", 0.6924, 0.6607, 0.8085], ["O", 0.2487, 0.9045, 0.8518], ["O", 0.9962, 0.0253, 0.6733], ["O", 0.7642, 0.5856, 0.7965], ["Hf", 0.2873, 0.5936, 0.8796], ["O", 0.7754, 0.3213, 0.9182], ["O", 0.5395, 0.3526, 0.9128], ["O", 0.1733, 0.8469, 0.6713], ["O", 0.815, 0.8439, 0.7248], ["O", 0.5181, 0.2771, 0.8201], ["Hf", 0.3207, 0.5298, 0.6946], ["O", 0.1868, 0.3052, 0.9576], ["O", 0.298, 0.4495, 0.7775], ["Hf", 0.4635, 0.4666, 0.7525], ["O", 0.1658, 0.3453, 0.6715], ["O", 0.2079, 0.1993, 0.9062], ["O", 0.3109, 0.1575, 0.6715], ["O", 0.6603, 0.832, 0.9594], ["Hf", 0.0395, 0.1491, 0.9281], ["Hf", 0.8068, 0.7559, 0.8766], ["Hf", 0.6641, 0.6672, 0.6969], ["O", 0.4669, 0.7873, 0.9023], ["O", 0.0803, 0.5141, 0.865], ["O", 0.788, 0.6392, 0.6717], ["O", 0.5059, 0.1046, 0.7846], ["O", 0.6654, 0.3522, 0.9625], ["O", 0.9637, 0.1777, 0.8652], ["Hf", 0.1203, 0.9155, 0.8195], ["O", 0.3013, 0.6952, 0.7854], ["Hf", 0.8502, 0.7355, 0.7582], ["Hf", 0.1156, 0.3348, 0.7565], ["O", 0.8492, 0.3325, 0.8342], ["O", 0.8723, 0.1749, 0.6681], ["Hf", 0.1328, 0.6983, 0.7716], ["O", 0.6679, 0.652, 0.8423], ["O", 0.29, 0.3399, 0.7261], ["O", 0.0441, 0.8352, 0.7772], ["O", 0.5403, 0.5917, 0.7947], ["Hf", 0.4274, 0.9194, 0.8668], ["Hf", 0.6647, 0.2205, 0.8166], ["O", 0.9992, 0.1792, 0.7231], ["O", 0.2497, 0.4633, 0.8407], ["Hf", 0.8306, 0.0104, 0.6983], ["O", 0.4753, 0.621, 0.7246], ["O", 0.4865, 0.117, 0.716], ["O", 0.6723, 0.6526, 0.9097], ["O", 0.279, 0.0904, 0.8002], ["O", 0.028, 0.4691, 0.771], ["O", 0.7629, 0.3447, 0.7775], ["O", 0.8006, 0.9203, 0.8512], ["O", 0.4853, 0.9992, 0.6706], ["P", 0.8933, 0.3236, 0.9378], ["P", 0.5874, 0.1196, 0.6925], ["O", 0.9182, 0.5866, 0.7511], ["O", 0.8631, 0.3555, 0.7276], ["O", 0.8856, 0.6243, 0.8926], ["O", 0.2307, 0.8046, 0.7363], ["O", 0.3617, 0.6954, 0.9579], ["Hf", 0.3698, 0.6056, 0.8102], ["O", 0.9645, 0.4593, 0.9567], ["O", 0.3615, 0.5075, 0.9073], ["O", 0.9961, 0.0147, 0.9589]]}, "definitions": "The barrier for holes is the channel's valence edge less the insulator's, and that for electrons is the insulator's conduction edge less the channel's. By our own rule, the glass's valence edge passes over one filled level for every 20 anions, which in oxides usually puts it 0.2 to 0.7 eV under the highest, and with nitrogen can put it further. Its conduction edge passes over up to as many empty levels that are spread over fewer than ten atoms.", "run_times": ["r²SCAN and HSE06 on the channel's crystal (4 atoms): 11 s on 16 vCPUs (Intel Xeon).", "melt, quench and vibrations of the glass with PET-MAD, 6 runs (93 atoms): 1,009 to 1,897 s each on 4 vCPUs (AMD EPYC, Intel Xeon).", "r²SCAN relaxation of the glass in the DFT code, 6 runs (93 atoms): 113 to 845 s each on 16 vCPUs (AMD EPYC).", "levels of the glass in the DFT code, once with HSE06 and twice with dielectric-dependent PBE0, 6 runs (93 atoms): 370 to 1,429 s each on 16 vCPUs (AMD EPYC, Intel Xeon).", "melt and quench of the insulator on the channel with PET-MAD, 10 runs (270 atoms): 694 to 1,457 s each on 16 vCPUs (AMD EPYC, Intel Xeon).", "r²SCAN relaxation of the stack in the DFT code, 10 runs (360 atoms): 513 to 949 s each on 16 vCPUs (Intel Xeon)."]}